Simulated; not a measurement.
{"formula": "Ca2ZnSnO5", "space_group": "Cmc2_1", "property": "band gap", "method": {"name": "HSE06, without phonons or spin–orbit coupling, but for the values that name the coupling", "program": "dft", "known_error": "In our tests on 31 oxides and halides of Zn, Cd, Ga, In, Ge, Sn or Sb, HSE06's gap was nearly always narrower than the measured one, by 0.55 eV on average."}, "notes": ["The change that spin–orbit coupling makes to the gap is from HSE06 made self-consistent with it."], "structure": {"cell": {"a": 3.209, "b": 13.548, "c": 10.451}, "sites": [["Ca", "4a", 0, 0.1138, 0], ["Ca", "4a", 0, 0.1216, 0.4506], ["Zn", "4a", 0, 0.4904, 0.2413], ["Sn", "4a", 0, 0.228, 0.7044], ["O", "4a", 0, 0.0773, 0.681], ["O", "4a", 0, 0.2747, 0.3356], ["O", "4a", 0, 0.2796, 0.0681], ["O", "4a", 0, 0.3748, 0.6699], ["O", "4a", 0, 0.4977, 0.9277]], "relaxed_in": "r²SCAN", "starting_structure": "a calculated one from the Alexandria database"}, "values": {"band_gap_eV": 3.72, "gap_type": "direct", "valence_top_at": "Γ", "conduction_bottom_at": "Γ", "least_direct_gap_eV": 3.72, "band_gap_with_spin_orbit_eV": 3.72, "least_direct_gap_with_spin_orbit_eV": 3.72}, "ground_state": {"method": "r²SCAN", "program": "dft", "energy_above_hull_meV_per_atom": 79, "band_gap_eV": 2.6, "band_gap_with_spin_orbit_eV": 2.6, "magnetic_order": "none"}, "run_times": {"this_property": ["HSE06 single point with band energies (18 atoms, 81 k-points, bands at 4 k-points): 36 s on 16 vCPUs (AMD EPYC).", "HSE06 single point (18 atoms, 20 k-points): 15 s on 16 vCPUs (AMD EPYC).", "HSE06+SOC single point (18 atoms, 20 k-points): 74 s on 16 vCPUs (AMD EPYC).", "Together these used 33 vCPU-minutes."]}}